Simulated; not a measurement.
{"formula": "Ge3P4", "space_group": "P-43m", "property": "spin–orbit splittings at the band edges", "method": {"name": "r²SCAN with spin–orbit coupling", "program": "dft", "known_error": "In our tests on 11 semiconductors with no atom heavier than tellurium, r²SCAN's split-off energies were typically 5% under the measured ones (in Carrier and Wei, arXiv:cond-mat/0403409), while its gaps are usually too narrow, and its spin splittings have had only one test against measurement (Sakano et al., arXiv:1205.3005)."}, "notes": ["The bands, and so the gap, were made self-consistent with spin–orbit coupling, with no atom moved.", "Coordinates of k are in the reciprocal axes of the conventional cell."], "caution": "The crystal's structure or ground state is in some doubt; see the notes after the results.", "values": {"r²SCAN_gap_without_the_coupling_eV": 0.4, "r²SCAN_gap_with_the_coupling_eV": 0.4, "valence_top_at": "near k = (0.15, 0.15, 0)", "conduction_bottom_at": "Γ", "valence_spin_splitting_meV": 4, "conduction_spin_splitting_meV": 0}, "structure": {"cell": {"a": 5.226}, "sites": [["Ge", "3c", 0, 0.5, 0.5], ["P", "4e", 0.2228, 0.2228, 0.2228]], "relaxed_in": "r²SCAN", "starting_structure": "a calculated one from the Alexandria database"}, "ground_state": {"method": "r²SCAN", "program": "dft", "energy_above_hull_meV_per_atom": 45, "magnetic_order": "none"}, "notes_on_the_results": {"notes": ["Without the coupling, neither edge is a threefold level that lies clear of the other bands, so no split-off energy is given.", "Spins at the valence edge: the band's two branches lie 4.1 meV apart. The edge is a valley away from the k-points at which time reversal makes them meet, so it has no linear coefficient.", "Spins at the conduction edge: the band's two branches lie within 1 meV of each other. At Γ the level is fourfold, or nearly, so no one linear coefficient describes it.", "The remaining notes are on the crystal's structure and ground state.", "In r²SCAN, a gap as narrow as this crystal's is often half the real one, or less."]}, "run_times": {"this_property": ["r²SCAN+SOC single point with band energies (7 atoms, 5×5×5 k-mesh, with a search for the band edges over many further k-points): 15 s on 16 vCPUs (AMD EPYC)."]}}